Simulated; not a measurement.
{"formula": "Sr2Au4GaAl3", "space_group": "P-4m2", "property": "Bader charges", "method": {"name": "r²SCAN, with Bader's analysis of the density", "program": "our DFT code", "known_error": "In our tests on over 100 crystals, our DFT code's and VASP's mean charges of an element differed by 0.01 e in the median, and by about 0.3 e at most, in perchlorates, where our DFT code's match a calculation with all the electrons."}, "notes": ["Sites are numbered by element in the order of the structure's list, and are given only where an element's atoms differ by 0.05 e or more.", "A Bader charge is not an oxidation state: in a salt it's usually smaller, and in an alloy it also counts how the atoms share the space.", "Our own script averages the atoms' charges, and gives any maximum of the density on a bond between two like atoms of a non-metal or metalloid to those atoms.", "Electrons between the atoms, as in an electride, count as an atom's unless the density has a maximum there.", "The values leave out spin–orbit coupling."], "structure": {"cell": {"a": 4.492, "c": 10.533}, "sites": [["Sr", "2g", 0, 0.5, 0.2514], ["Au", "1a", 0, 0, 0], ["Au", "1b", 0.5, 0.5, 0], ["Au", "2g", 0, 0.5, 0.6314], ["Ga", "1c", 0.5, 0.5, 0.5], ["Al", "1d", 0, 0, 0.5], ["Al", "2g", 0, 0.5, 0.8762]], "relaxed_in": "r²SCAN", "starting_structure": "a calculated one from the Alexandria database"}, "values": {"mean_charges_e": {"Sr": 1.42, "Au": -1.94, "Ga": 0.28, "Al": 1.55}, "charges_of_unlike_sites_e": {"Au1": -1.74, "Au2": -1.75, "Au3": -2.14, "Al1": 1.45, "Al2": 1.6}, "mean_basin_volumes_Å3": {"Sr": 18.7, "Au": 31.9, "Ga": 17.3, "Al": 10.1}}, "ground_state": {"method": "r²SCAN", "program": "our DFT code", "energy_above_hull_meV_per_atom": 14, "magnetic_order": "none"}, "run_times": {"this_property": ["Our DFT code, r²SCAN single point with Bader charges (10 atoms, 432 k-points): 45 s on 4 vCPUs (AMD EPYC)."]}}